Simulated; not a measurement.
{"formula": "RbHgInBr4", "space_group": "C2/m", "property": "Bader charges", "method": {"name": "r²SCAN+rVV10, with Bader's analysis of the density", "program": "our DFT code", "known_error": "In our tests on over 100 crystals, our DFT code's and VASP's mean charges of an element differed by 0.01 e in the median, and by about 0.3 e at most, in perchlorates, where our DFT code's match a calculation with all the electrons."}, "notes": ["A Bader charge is not an oxidation state: in a salt it's usually smaller, and in an alloy it also counts how the atoms share the space.", "Our own script averages the atoms' charges, and gives any maximum of the density on a bond between two like atoms of a non-metal or metalloid to those atoms.", "The values leave out spin–orbit coupling.", "The remaining notes are on the crystal's structure and ground state.", "The gap of a halide in r²SCAN+rVV10 is typically 25 to 35% too narrow, by our tests."], "caution": "The crystal's structure or ground state is in some doubt; see the notes after the results.", "structure": {"cell": {"a": 16.512, "b": 7.594, "c": 8.719, "beta": 107.17}, "sites": [["Rb", "4i", 0.1896, 0, 0.2244], ["Hg", "4i", 0.5095, 0, 0.8156], ["In", "4i", 0.1477, 0, 0.6917], ["Br", "4i", 0.0407, 0, 0.8447], ["Br", "4i", 0.2917, 0, 0.9039], ["Br", "8j", 0.1326, 0.2668, 0.5154]], "relaxed_in": "r²SCAN+rVV10", "starting_structure": "a calculated one from the Alexandria database"}, "values": {"mean_charges_e": {"Rb": 0.87, "Hg": 0.01, "In": 1.42, "Br": -0.58}, "mean_basin_volumes_Å3": {"Rb": 30.6, "Hg": 43.0, "In": 19.3, "Br": 41.9}}, "ground_state": {"method": "r²SCAN+rVV10", "program": "our DFT code", "energy_above_hull_meV_per_atom": 82, "magnetic_order": "none"}, "notes_on_the_results": {"notes": ["The remaining notes are on the crystal's structure and ground state.", "The crystal's relaxation moved far from the starting structure."]}, "run_times": {"this_property": ["Our DFT code, r²SCAN+rVV10 single point with Bader charges (14 atoms, 100 k-points): 7 s on 16 vCPUs (AMD EPYC)."]}}